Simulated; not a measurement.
{"formula": "Sn3(PO4)2", "space_group": "P2_1/c", "property": "large polarons", "method": {"name": "r²SCAN, by Fröhlich's model and Feynman's solution of it, from the band masses, the Born charges and the vibrations at Γ", "program": "dft", "known_error": "In our tests on six simple semiconductors and halides, the electrons' coupling lay within 20% of the value that follows from measurements in five (listed by Devreese, arXiv:cond-mat/0004497) and was half of it in CuCl (whose measured phonon we took from memory), and holes, edges of d or f bands and compounds of Pb, Bi or Po weren't tested."}, "notes": ["Spin–orbit coupling is left out. Where an edge is made of the levels of Sn, other than s levels, it can change that carrier's mass severalfold, and the other values change with the mass.", "Masses are in electron masses, at the polar phonons' energy from each band edge, and α is the Fröhlich coupling. The model leaves out short-range forces, which can trap a carrier whatever its α.", "Here k is in the reciprocal vectors of the cell that is given.", "The remaining notes are on the crystal's structure and ground state.", "The gap in r²SCAN is typically 20 to 30% too narrow, by our tests."], "caution": "Some of these results are doubtful; see the notes after them.", "structure": {"cell": {"a": 11.161, "b": 4.864, "c": 16.607, "beta": 93.48}, "sites": [["Sn", "4e", 0.0242, 0.2188, 0.3654], ["Sn", "4e", 0.3021, 0.7535, 0.7849], ["Sn", "4e", 0.3563, 0.1278, 0.5368], ["P", "4e", 0.1493, 0.694, 0.4753], ["P", "4e", 0.4775, 0.2197, 0.8515], ["O", "4e", 0.0529, 0.6722, 0.9178], ["O", "4e", 0.1241, 0.7353, 0.5644], ["O", "4e", 0.1505, 0.1165, 0.9542], ["O", "4e", 0.2751, 0.6872, 0.9623], ["O", "4e", 0.3713, 0.1473, 0.3031], ["O", "4e", 0.4, 0.7053, 0.179], ["O", "4e", 0.4556, 0.5917, 0.3513], ["O", "4e", 0.4858, 0.1703, 0.4403]], "relaxed_in": "r²SCAN", "starting_structure": "a measured one from the Crystallography Open Database"}, "values": {"electron_frohlich_coupling": 3.33, "electron_polaron_binding_meV": 163, "electron_polaron_mass_m_e": 2.2, "hole_frohlich_coupling": 3.97, "hole_polaron_binding_meV": 198, "hole_polaron_mass_m_e": 4.3, "mean_longitudinal_polar_phonon_meV": 47}, "ground_state": {"method": "r²SCAN", "program": "dft", "energy_above_hull_meV_per_atom": 0, "magnetic_order": "none"}, "notes_on_the_results": {"notes": ["ε∞ is 3.32 and ε₀ is 8.12, and 1/ε∞ − 1/ε₀, as a mean over directions, is 0.178. The longitudinal polar modes that screen most lie between 18 and 140 meV. One mean stands for them only roughly.", "Electrons, at a point near k = (0.48, 0.41, 0): the conductivity mass is 1.1, and α uses ⟨√m⟩² = 1.0. Summed over the polar modes, α is 3.33, and with a mean phonon of 47 meV the length √(ħ/2mω) is 8.9 Å. The polaron is bound by 163 meV, and its mass is 2.2.", "Holes, at a point near k = (0.22, 0, 0): the conductivity mass is 1.6, and α uses ⟨√m⟩² = 1.5. Summed over the polar modes, α is 3.97, and with a mean phonon of 47 meV the length √(ħ/2mω) is 7.4 Å. The polaron is bound by 198 meV, and its mass is 4.3. By direction and band, the masses run from about 0.78 to 2.3 or more, so one mass stands for them only roughly.", "Each band within 0.12 eV of an edge is calculated out to 0.4 Å⁻¹ from it, and interpolated smoothly between the calculated directions. The conductivity mass is from the carriers' mean squared speed in those bands, by Boltzmann's weights. Their kT is set to two fifths of the phonons' energy, so that a parabolic band's current would be carried at that energy.", "For the coupling and the range of masses, a band is taken as a parabola in each direction, which understates α and the polaron's mass where it flattens further out. Where it doesn't reach the phonons' energy, the parabola is fitted where it comes nearest to that, and is rough. In the coupling, a split-off band counts by its Boltzmann factor at 300 K, or is left out if it's over 0.04 eV away and flat in some direction. A polaron's mass is the conductivity mass times the factor that Feynman's whole solution gives for the ellipsoid that best fits its band.", "The lowest vibration at Γ, at 20 cm⁻¹, is too near zero to tell whether the crystal would distort.", "The remaining notes are on the crystal's structure and ground state.", "An estimate puts this formula's other structure higher. It rests on a stored DFT result in the DFT code's r²SCAN+rVV10, shifted by a fit to the scale of the DFT code's r²SCAN. Only the shift depends on a structure that a learned potential relaxed."]}, "run_times": {"this_property": ["r²SCAN DFPT Γ-point phonons, permittivity and Born charges with their ground state (52 atoms, 12 k-points, further k-points of its own for the field's response): 2.7 min on 16 vCPUs (AMD EPYC).", "r²SCAN single point with band energies, 4 runs (52 atoms, 12 k-points): from 6 s (bands at 1 k-point) to 3.1 min (bands at 393 k-points) on 16 vCPUs, summing to 5.9 min.", "Together these used 2.3 vCPU-hours."]}}